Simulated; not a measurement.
{"formula": "SnGeTe2", "space_group": "R3m", "property": "refractive index and optical absorption", "method": {"name": "r²SCAN+rVV10 by independent particles, moved to HSE06's gap, without excitons, local fields, phonons or spin–orbit coupling", "program": "dft", "known_error": "In our test on PbTe, whose gap spin–orbit coupling nearly closes, this method falsely made it a solar cell of 28% efficiency."}, "notes": ["Local fields would lower the index and the absorption most for light polarised perpendicular to its layers. In our tests on four layered semiconductors, that index less the one within the layers was 0.2 to 0.6 too high, so a large birefringence may be half the real one, and a small one many times too small or of the wrong sign.", "Coordinates of k are in the reciprocal axes of the conventional cell.", "The remaining notes are on the crystal's structure and ground state.", "With spin–orbit coupling a gap in r²SCAN+rVV10 is usually too narrow, so it needn't be nearer the real one than the gap without."], "caution": "Some of these results are doubtful; see the notes after them.", "structure": {"cell": {"a": 4.184, "c": 24.708}, "sites": [["Sn", "3a", 0, 0, 0], ["Ge", "3a", 0, 0, 0.1752], ["Te", "3a", 0, 0, 0.5974], ["Te", "3a", 0, 0, 0.7841]], "relaxed_in": "r²SCAN+rVV10", "starting_structure": "a calculated one from the Alexandria database"}, "values": {"refractive_index_at_long_wavelengths": 4.38, "electronic_permittivity": 19.2, "refractive_index_at_589_nm": 5.62, "refractive_index_at_589_nm_by_polarisation": {"across c": 5.9, "along c": 5.02}, "birefringence_at_long_wavelengths": 0.053, "birefringence_at_589_nm": 0.873, "abbe_number": null, "onset_of_direct_absorption_at_1_per_μm_eV": 1.33, "onset_above_band_gap_eV": 1.05, "onset_of_direct_absorption_at_10_per_μm_eV": 1.38, "direct_absorption_at_589_nm_per_μm": 35, "efficiency_of_an_ideal_solar_cell_0.5_μm_thick_by_direct_absorption_percent": 1.7}, "ground_state": {"method": "r²SCAN+rVV10", "program": "dft", "energy_above_hull_meV_per_atom": 63, "magnetic_order": "none"}, "notes_on_the_results": {"notes": ["Spin–orbit coupling takes much of HSE06's gap, so this spectrum, which lacks it, may be far from the real one.", "Every transition is moved up by 0.21 eV, which makes the least direct gap 1.33 eV, as in HSE06. The band gap in HSE06 is 0.28 eV, and without phonons nothing is absorbed between the two.", "The transition across r²SCAN+rVV10's least direct gap, at a point near k = (0, 0.13, 1.07), is allowed: its Kane energy 2|p|²/m is 2.74 eV, as a mean over polarisations (2.0 across c and 4.3 along c).", "Up to 8 eV, the mean ε₂, smoothed, has peaks of 33 at 2.4 eV, 30 at 3.1 eV and 4.7 at 6.7 eV.", "Light of 589 nm lies above the direct gap, so the index there is the real part of a complex one, which we haven't tested and which can change fast with the wavelength. The mean index doesn't rise from 656 nm to 486, where it is 5.37 and 4.26, so it has no Abbe number.", "Sunlight (AM1.5G) offers 69.0 mA/cm² above the band gap of 0.28 eV, of which a film 500 nm thick on a mirror, with no reflection at its front, absorbs 35.2 by direct transitions. With only the radiative loss of a perfect absorber with that gap, a film's efficiency would be 1.7%. With so indirect a gap a real film also absorbs with a phonon's help, as silicon does, and could be far more efficient.", "Spin–orbit coupling, which is left out, leaves little or no band gap, and may move the onsets too. A solar cell's efficiency could be far from this one.", "The onsets share the error of HSE06's gap. In our tests on 27 semiconductors to which it gave under 1 eV, HSE06 missed the measured gap by 0.2 eV on average.", "The remaining notes are on the crystal's structure and ground state.", "Another structure of this formula, one from Alexandria in space group R-3m, lies 27 meV per atom below the crystal.", "In r²SCAN+rVV10, a gap as narrow as this crystal's is often half the real one, or less."]}, "run_times": {"this_property": ["HSE06 single point with band energies (4 atoms, 196 k-points, bands at 8 k-points): 34 s on 16 vCPUs (AMD EPYC).", "r²SCAN+rVV10 single point with independent-particle optics, 2 runs (4 atoms, 338 k-points): 19 s (1 k-point for the optics, 8 empty bands) and 11 min (23 empty bands) on 4 vCPUs (AMD EPYC).", "Together these used 53 vCPU-minutes."]}}